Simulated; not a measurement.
{"property": "adsorption energy", "adsorbate": "O2", "adsorbate_name": "oxygen", "adsorbate_formula": "O2", "surface": "bare tetragonal SrTiO₃(001), SrO-ended", "series": ["Adsorption of oxidants on bare tetragonal SrTiO₃(001), SrO-ended, changing the oxidant", "Adsorption of O2 on bare TiO₂ and SrTiO₃, changing the form and face"], "definition": "The energy of the slab with one adsorbate, less those of the relaxed clean slab and the free adsorbate, so that a negative one means binding. It has no zero-point, thermal or spin–orbit term.", "method": "Plane-wave PAW DFT, with a dipole correction and Gaussian smearing of 0.01 eV, extrapolated to none. r²SCAN+rVV10 relaxed the slabs at a cutoff of 570 eV with a shifted 2×2 mesh. rev-vdW-DF2, RPBE-D3, HSE06-D3 and ωB97M-V are self-consistent single points on those structures, at 510 eV (570 for ωB97M-V). D3 is the dftd3 library's, with zero damping for RPBE and Becke–Johnson damping for HSE06. The free adsorbate is in a box, at Γ. The DFT code's cutoffs are the middle of a smooth edge, and its single points have its search for lower electronic states. Its runs with the adsorbate are spin-polarised, with a free moment.", "slab": "The slab was cut from the bulk crystal, with 5 planes, of which the lowest 2 are held. Its back is bare and relaxed. Its cell has 24 Sr, 56 O and 16 Ti, and one adsorbate on one side, which is 0.83 per nm².", "search": "The learned potential PET-MAD with D3 proposed poses from 80 starts and 24 further moves. DFT took a few steps in 21 trials, starting with 0 or 2 unpaired electrons, and went on to relax 6. The search was for the whole molecule, and didn't look for its reactions, whose products may lie much lower. Starts were put in contact, so a barrier may lie between the gas and a structure here.", "known_errors": "Against 25 measured energies of small molecules on bare MgO, TiO₂ and ZnO, r²SCAN+rVV10 passed our check. It missed them by 0.12 eV on average (20% of their mean), always binding too strongly, and changes between like cases by 0.08 eV (23%). The other methods' errors in the energies were 9% in rev-vdW-DF2, 17% in RPBE-D3, 24% in HSE06-D3 and 19% in ωB97M-V. None of those adsorbates was a radical or a reactive fragment, so this case counts as unchecked. In 76 adsorptions of molecules on silicon and, less often, its oxide and nitride, mostly weak ones, the mean differences from our values corrected to CCSD(T) were 8% (0.05 eV) for r²SCAN+rVV10, 10% for rev-vdW-DF2, 12% for ωB97M-V, 15% for RPBE-D3 and 17% for HSE06-D3. In 70 random cases, two searches that were at least as thorough as this one differed by over 0.05 eV in five (by up to 1.2 eV, or about 50%), and in a sixth only one of them found a minimum with the molecule whole. So a lower structure is missed in a few per cent or more. In 25 cases, 1.3 to 2 times the area moved the energy by 0.02 eV on average (1%), and 0.19 at most. In 27 cases on nine crystalline faces, a slab half as thick again moved it by 0.01 eV on average (1%) and 0.08 at most, but on rutile TiO₂(110) the thickness moved it by up to 0.3 eV (12%).", "notes": ["This slab is the plain cut of the crystal's low-temperature form, and leaves out any reconstruction of the real face."], "adsorption_energy_eV": {"r²SCAN+rVV10": -0.22, "rev-vdW-DF2": -0.26, "RPBE-D3": -0.18, "HSE06-D3": -0.05, "ωB97M-V": -0.05}, "agreement": "The 5 functionals agree on the sign. They span 0.21 eV, or 95% of r²SCAN+rVV10's value.", "in_r²SCAN+rVV10": {"geometry": {"about": "A bond here is a distance within 0.4 Å of the sum of two covalent radii, or 0.3 Å with H.", "binding": "2 of its O are each bonded to 1 Sr of the surface.", "bonds_to_the_surface": {"adsorbate O to surface Sr (which had bonds to 8 O)": {"ang": [2.89, 2.95], "bond_index_ICOBI": [0.05, 0.04]}}, "height_of_its_lowest_O_over_the_outermost_O_and_Sr_ang": 2.31, "its_most_changed_bonds_free_and_adsorbed_ang": {"O–O": [[1.205, 1.222]]}, "largest_move_in_the_slab_but_for_H_ang": {"O": 0.05}, "shortest_distance_to_its_periodic_images_ang": 10.03}, "parts_of_the_energy_eV": {"straining_the_slab": 0.02, "straining_the_adsorbate": 0.01, "joining_the_two_in_those_shapes": -0.25}, "rVV10's_term_within_the_whole_eV": -0.1, "bader_charges_e": {"net_on_the_adsorbate's_atoms": -0.16, "at_its_closest_bonds_before_and_after": {"adsorbate O": [0.0, -0.1], "surface Sr (which had bonds to 8 O)": [1.61, 1.62]}}, "dipole_of_the_free_adsorbate_debye": 0.0, "shift_of_the_vacuum_level_on_adsorption_eV": 0.22, "moments_muB": {"free_adsorbate": 2.0, "clean_slab": 0.0, "slab_with_the_adsorbate": 2.0, "of_which_on_the_adsorbate_by_hirshfeld": 1.8}, "vibrations": {"about": "Harmonic and unscaled. The slab is fixed but for atoms bonded to the adsorbate (unless 6.5 or more times as heavy as their partner), so some modes are partly the slab's. The zero-point change is with all of it fixed. The adsorbed list has only modes with over 12% of their kinetic energy on the adsorbate. Modes against the surface are rough, and those under 100 cm⁻¹ aren't listed.", "free_per_cm": [1627], "adsorbed_per_cm": [1447, 150, 125], "change_of_zero_point_energy_on_adsorption_eV": 0.01}, "other_relaxed_structures": [{"binding": "1 of its O is bonded to 2 Sr of the surface; 1 of its O is bonded to 1 O and 2 Sr of the surface.", "closest_bonds": ["adsorbate O to surface Sr (which had bonds to 8 O), 2.45 Å", "adsorbate O to surface Sr (which had bonds to 8 O), 2.59 Å"], "moment_muB": 0.0, "energy_from_the_same_zero_eV": -0.16}], "structure": {"about": "In Å, from the slab's nearest atom, with z along the outward normal.", "cell_ang": [[11.005, 0.0, 0.0], [0.0, 11.005, 0.0], [0.0, 0.0, 25.0]], "adsorbate": ["O 1.37 -1.04 2.21", "O 0.75 -2.04 2.53"], "nearest_atoms_of_the_slab": ["O 0.00 0.00 0.00", "Sr 0.03 -2.79 -0.17", "Sr 2.79 -0.03 -0.18", "O 2.82 -2.80 -0.01", "O 1.35 -1.47 -1.93", "O -2.71 -2.79 0.00", "O 0.03 -5.54 0.00", "Ti 0.04 -0.03 -1.94", "O 2.80 2.72 0.00", "Sr 0.03 2.71 -0.19"]}}, "orbital_levels_from_the_vacuum_eV": {"about": "A thin slab's edges differ from a thick crystal's, and may be those of either face. An empty level within 1.2 eV of the vacuum is left out.", "r²SCAN+rVV10": {"clean_slab_over_the_whole_zone": {"highest_filled": -4.12, "lowest_empty": -1.72}, "free_adsorbate": {"highest_filled": -7.38, "lowest_empty": -3.94}, "clean_slab_on_the_mesh": {"highest_filled": -4.13, "lowest_empty": -1.39}, "with_the_adsorbate_on_the_mesh": {"highest_filled": -4.34, "lowest_empty": -4.0, "shares_of_those_on_the_adsorbate": [0.0, 0.87]}}, "HSE06": {"clean_slab_over_the_whole_zone": {"highest_filled": -4.76, "lowest_empty": -1.23}, "free_adsorbate": {"highest_filled": -8.58, "lowest_empty": -3.29}, "with_the_adsorbate_on_the_mesh": {"highest_filled": -4.79, "lowest_empty": -3.63, "shares_of_those_on_the_adsorbate": [0.01, 0.92]}}}, "runs_below": "They are those on the slab with its adsorbate, and any that ran out of memory. The references' had like inputs, and are left out with their warnings. The first steps were stopped after six on purpose, which the DFT code can call a failure.", "run_times": ["search for poses with the learned potential PET-MAD-S 1.6.0 and D3 (98 atoms): 752 s on 16 vCPUs (AMD EPYC).", "r²SCAN+rVV10 first steps from several poses in the DFT code, 5 runs (98 atoms): 993 to 3,515 s each on 8 vCPUs (AMD EPYC, Intel Xeon).", "r²SCAN+rVV10 relaxation, 6 runs (98 atoms): 259 to 1,805 s each on 8 vCPUs (AMD EPYC, Intel Xeon).", "run in the DFT code that needed more memory: 435 s on 8 vCPUs (AMD EPYC).", "r²SCAN+rVV10 forces at displaced structures, for vibrations, in the DFT code (98 atoms): 1,045 s on 16 vCPUs (AMD EPYC).", "r²SCAN+rVV10 single point, 3 runs (98 atoms): 228 to 1,539 s each on 16 vCPUs (AMD EPYC, Intel Xeon).", "rev-vdW-DF2 and RPBE single points (98 atoms): 1,242 s on 16 vCPUs (AMD EPYC).", "HSE06 single point (98 atoms): 4,227 s on 16 vCPUs (AMD EPYC).", "run in the DFT code that needed more memory: 10,733 s on 16 vCPUs (Intel Xeon).", "ωB97M-V single point (98 atoms): 4,959 s on 32 vCPUs (AMD EPYC)."]}